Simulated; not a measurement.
{"reaction": "WF6(CO) → WF6 + CO", "what": "Loss of CO from carbonylhexafluorotungsten as a neutral molecule, in the gas", "ligands": {"CO": "carbonyl"}, "about": "Each species is calculated as one uncharged molecule in vacuum, in its lowest form found, whatever its form in a real solid, liquid or vapour. Molecules are chosen to fill series, and some have never been made.", "series": ["Loss of L from WF6L as a neutral molecule, in the gas"], "method": {"program": "The DFT code, in Gaussian basis sets, with all electrons and scalar relativity (X2C).", "structures": "Shapes, conformers and spins were searched with the learned potential OrbMol-v2. The lowest few of each spin were then relaxed in PBE0-D3(BJ), which also gave the harmonic vibrations. That used x2c-TZVPPall on C and H, and the energies' basis on other atoms.", "energies": "Single points on those structures, each with a search for lower electronic states, in x2c-TZVPPall (quadruple zeta from K on) with added diffuse functions, and with no counterpoise correction. Open shells are unrestricted, and so is a singlet where that lowers it. Each species has the spin that is lowest in ωB97M-V, which is the main method. ωB97M(2) is a double hybrid.", "CCSD(T)": "On restricted Hartree–Fock orbitals, in x2c-TZVPPall, plus MP2's change on going to x2c-QZVPPall with added diffuse functions. Hf to Hg instead have cc-pwCVTZ-PP and cc-pwCVQZ-PP, with core potentials. The valence is correlated, with any shells just under it, and the rest is frozen. It isn't extrapolated to a complete basis.", "thermal_terms": "An ideal gas at 1 bar, of rigid rotors with PBE0-D3(BJ)'s unscaled harmonic vibrations. The entropy of modes under about 100 cm⁻¹ is damped by Grimme's formula. Only one conformer counts, so entropies and free energies of floppy molecules are rough. All the methods share these terms, and the spin–orbit shift.", "charges_and_bond_orders": "Intrinsic charges and spin populations come from the DFT code's own form of intrinsic atomic orbitals, and bond orders are Wiberg–Mayer indices in similar orbitals.", "spin_orbit_coupling": "Its shift is that of self-consistent two-component PBE0, in a triple-zeta basis with spin–orbit core potentials on heavy atoms. A light degenerate radical has its first-order lowering instead, and a free F, Cl or Br atom has its hydride's shift plus that lowering (an atom's from the DFT code's built-in PBE atom)."}, "check_against_measurements": "On 25 measured binding enthalpies of neutral ligands (mostly CO on transition metals, and amines and ethers on group 13), ωB97M-V is off by a mean of 13 kJ/mol (12%), and misses the marks that were set beforehand. Its changes between like molecules are 52% off, and 23 of the 27 clear ones have the right sign. The other methods' mean errors are PBE0-D3(BJ) 14% (a miss), r²SCAN-D4 17% (a miss), ωB97M(2) 27% (a miss), CCSD(T) 9.9% on 18. CCSD(T)'s leaves out 2 cases with a free Cu atom or opposed spins, withheld by a rule made after this check showed that such values can be far off.", "check_of_the_search": "Of 139 random reactions that were searched again, with 2.5 times the effort and other random starts, 0 of 263 species and 2 of 32 saddles came out over 4 kJ/mol lower. The largest fall in a barrier was 41 kJ/mol (13%). The reaction enthalpies moved by a mean of 0.1 kJ/mol (0.04%). That leaves out 1 whose repeat hadn't ended.", "products_less_reactants": {"enthalpy_at_298_K_kJ_per_mol": {"ωB97M-V": 0.9, "PBE0-D3(BJ)": 1.3, "r²SCAN-D4": 0.0, "ωB97M(2)": 0.9, "CCSD(T)": 1.0}, "agreement": "The 5 values leave its sign open, as at least one is within 4 kJ/mol of zero. They span 1 kJ/mol.", "its_parts_kJ_per_mol": {"ωB97M-V electronic energy": 4.6, "spin–orbit shift": 0.0, "PBE0-D3(BJ) zero-point energy": -1.1, "heating to 298 K": -2.7}, "PBE0-D3(BJ)_entropy_at_298_K_J_per_mol_K": 82, "ωB97M-V_Gibbs_energy_at_1_bar_kJ_per_mol": {"298 K": -24, "500 K": -45, "700 K": -66}, "D3(BJ)_dispersion's_part_of_PBE0's_value_kJ_per_mol": 3.5}, "the_broken_bond_in_PBE0-D3(BJ)": {"ligand": "CO", "binds": "not bonded to the centre", "distances_Å": {"W–C": 4.109}, "bond_order": 0.0, "ligand's_intrinsic_charge_e": 0.0, "ligand's_Bader_charge_e": 0.01, "electronic_energy_to_part_the_unrelaxed_fragments_kJ_per_mol": 5, "their_relaxation_afterwards_kJ_per_mol": {"the rest": 0, "the ligand": 0}}, "ceilings_on_the_rate": {"method": "A rough ceiling, as no path was searched: the equilibrium constant, times the rate at which the two products would rejoin if every collision of hard spheres 5 Å across did so, and at most kT/h. A barrier to rejoining, a change of spin or the need to line up makes the real rate lower, perhaps by powers of ten. It's the forward rate alone, in the high-pressure limit, so a small molecule at a reactor's pressure can be far slower, and a surface far faster. The rates aren't checked against measurements, and an error of 10 kJ/mol changes one 8-fold at 300 °C. The methods share their entropies, whose error can be tenfold too, and isn't in the spread.", "200 °C": "In every method it's at the cap that kT/h sets, 10^13.0 per s, so the energies don't limit it.", "300 °C": "In every method it's at the cap that kT/h sets, 10^13.1 per s, so the energies don't limit it.", "400 °C": "In every method it's at the cap that kT/h sets, 10^13.1 per s, so the energies don't limit it."}, "species": [{"species": "WF6(CO)", "name": "carbonylhexafluorotungsten", "formula": "CF6OW", "spin": "singlet", "starts_relaxed": {"by the learned potential": 32, "by DFT, until clearly higher": 5}, "in_PBE0-D3(BJ)": {"bonds_to_the_centre": [{"ligand": "F", "count": 6, "distances_Å": {"W–F": 1.833}, "bond_order": 0.82, "relaxed_force_constant_N_per_m": 513, "ligand's_intrinsic_charge_e": -0.42}, {"ligand": "CO", "count": 1, "binds": "not bonded to the centre", "distances_Å": {"W–C": 4.109}, "bond_order": 0.0, "ligand's_intrinsic_charge_e": 0.0}], "angles_degrees": {"F–W–F": [90, 91, 179, 180]}, "centre's_charge_e": {"intrinsic": 2.48, "Bader": 3.57}, "dipole_moment_D": 0.34, "highest_filled_level_eV": -10.81, "orbital_gap_eV": 6.41, "zero_point_energy_kJ_per_mol": 52.5, "entropy_at_298_K_J_per_mol_K": 469, "strongest_harmonic_infrared_bands_[cm⁻¹,km/mol]": [[246, 105], [684, 3], [715, 835], [2241, 101]], "atoms_Å": "W 0.000 0.000 0.000; F 0.402 -1.235 -1.293; F -0.002 1.322 -1.266; F -1.786 -0.283 -0.298; F -0.003 -1.331 1.259; F 1.787 0.268 0.293; F -0.415 1.221 1.298; C 1.819 3.657 0.451; O 2.366 4.638 0.445"}}, {"species": "WF6", "name": "tungsten hexafluoride", "formula": "F6W", "spin": "singlet", "starts_relaxed": {"by the learned potential": 16, "by DFT, until clearly higher": 3}, "in_PBE0-D3(BJ)": {"bonds_to_the_centre": [{"ligand": "F", "count": 6, "distances_Å": {"W–F": 1.831}, "bond_order": 0.82, "relaxed_force_constant_N_per_m": 517, "ligand's_intrinsic_charge_e": -0.41}], "angles_degrees": {"F–W–F": [90, 180]}, "centre's_charge_e": {"intrinsic": 2.49, "Bader": 3.57}, "dipole_moment_D": 0.0, "highest_filled_level_eV": -12.77, "orbital_gap_eV": 8.29, "zero_point_energy_kJ_per_mol": 38.1, "entropy_at_298_K_J_per_mol_K": 353, "strongest_harmonic_infrared_bands_[cm⁻¹,km/mol]": [[246, 103], [716, 837]], "atoms_Å": "W 0.000 0.000 0.000; F -1.248 -1.282 -0.390; F 1.213 -0.853 -1.074; F 1.245 1.285 0.390; F -1.214 0.851 1.075; F 0.573 -0.989 1.431; F -0.570 0.990 -1.431"}}, {"species": "CO", "name": "carbon monoxide", "formula": "CO", "smiles": "[C-]#[O+]", "spin": "singlet"}], "notes_on_the_results": {"remarks": ["In the lowest form found, CO is only loosely held, over 1.3 times the sum of the covalent radii from the centre."]}, "run_times": ["search over shapes, conformers and spins, with the learned potential OrbMol-v2, 3 runs (2 to 9 atoms): 11 to 52 s each on 4 vCPUs (AMD EPYC, Intel Xeon).", "PBE0-D3(BJ) relaxations and vibrations, in the DFT code (9 atoms): 674 s on 8 vCPUs (AMD EPYC).", "single points in four functionals, with PBE0's charges and bond orders, in the DFT code (9 atoms): 92 s on 8 vCPUs (AMD EPYC).", "PBE0-D3(BJ) relaxations and vibrations, in the DFT code, 2 runs (2 to 7 atoms): 6 to 402 s each on 4 vCPUs (AMD EPYC).", "single points in four functionals, with PBE0's charges and bond orders, in the DFT code, 2 runs (2 to 7 atoms): 9 to 54 s each on 4 vCPUs (AMD EPYC).", "PBE0 single points without and with spin–orbit coupling, in the DFT code, 3 runs (2 to 9 atoms): 3 to 17 s each on 4 vCPUs (AMD EPYC).", "CCSD(T) in a triple-zeta basis, and MP2 in a quadruple-zeta one, in the DFT code, 2 runs (7 to 9 atoms): 54 to 287 s each on 16 vCPUs (AMD EPYC).", "CCSD(T) in a triple-zeta basis, and MP2 in a quadruple-zeta one, in the DFT code (2 atoms): 3 s on 4 vCPUs (AMD EPYC).", "PBE0-D3(BJ) single points of the two unrelaxed fragments, in the DFT code (7 atoms): 15 s on 4 vCPUs (AMD EPYC)."]}